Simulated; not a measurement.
{"formula": "Gd2Mo3O12", "space_group": "Pba2", "property": "electronic permittivity and Born charges", "method": {"name": "HSE06 perturbation theory, with the ions held, on the structure from r²SCAN, in its magnetic order and averaged over that order's domains", "program": "dft", "known_error": "In our tests of HSE06 on 15 magnetic insulators, beside four in which it gave no value or didn't finish, the electronic permittivity was typically 6% from the measured one, and no crystal's mean error was much over 10%, except in two compounds of Eu, whose values were 20 and 51% too high."}, "notes": ["The indices and the reflectance, at normal incidence, hold well below the gap and above the vibrations, and the polarisability is by Clausius and Mossotti's relation. A single permittivity is a mean over directions, and the single index and the reflectance follow from the mean electronic permittivity. The principal indices are listed lowest first, and the birefringence is their spread.", "Tensors have x along a and y in the plane of a and b, and a Born tensor is that of the atom at its site's listed position, with a row for each direction of the field. An element's sites are numbered in the structure's order.", "The structure's stability wasn't tested in HSE06.", "The remaining notes are on the crystal's structure and ground state.", "A real form can lie above another if it is made at high pressure or temperature. DFT can also misrank two forms, as r²SCAN puts rutile above anatase, and hcp Co above bcc.", "In a wide-gap oxide of Ti, V, Nb, Ta, Mo or W, the gap in r²SCAN is typically 0 to 15% below the measured edge of absorption, by our tests.", "r²SCAN can choose the wrong magnetic order, or give one to a crystal that really has none."], "caution": "The crystal's structure or ground state is in some doubt; see the notes after the results.", "structure": {"cell": {"a": 10.443, "b": 10.404, "c": 10.712}, "sites": [["Gd", "4c", 0.0049, 0.1889, 0], ["Gd", "4c", 0.1886, 0.4924, 0.4744], ["Mo", "4c", 0.0123, 0.2056, 0.3808], ["Mo", "4c", 0.2069, 0.5031, 0.0944], ["Mo", "4c", 0.2426, 0.7419, 0.7376], ["O", "4c", 0.0058, 0.6288, 0.4261], ["O", "4c", 0.0108, 0.1924, 0.2178], ["O", "4c", 0.117, 0.384, 0.0178], ["O", "4c", 0.125, 0.8165, 0.8308], ["O", "4c", 0.1282, 0.9934, 0.0464], ["O", "4c", 0.1121, 0.8859, 0.4461], ["O", "4c", 0.1442, 0.1696, 0.8371], ["O", "4c", 0.1544, 0.6587, 0.057], ["O", "4c", 0.1644, 0.1568, 0.4323], ["O", "4c", 0.1709, 0.623, 0.6439], ["O", "4c", 0.1822, 0.3548, 0.6393], ["O", "4c", 0.1959, 0.4775, 0.2559]], "relaxed_in": "r²SCAN", "starting_structure": "a measured one from the Crystallography Open Database"}, "values": {"electronic_permittivity": 3.16, "refractive_index": 1.78, "principal_refractive_indices": [1.763, 1.763, 1.81], "birefringence": 0.048, "reflectance_below_the_gap": 0.079, "electronic_polarisability_Å3_per_formula_unit": 29.1, "electronic_permittivity_tensor": [[3.11, 0, 0], [0, 3.11, 0], [0, 0, 3.28]], "born_charges_e": [{"site": "Gd1", "mean": 4.95, "tensor": [[5.07, 0.14, -0.06], [-0.24, 4.44, -0.21], [-0.03, 0.26, 5.34]]}, {"site": "Gd2", "mean": 4.94, "tensor": [[4.44, 0.25, 0.22], [-0.14, 5.06, -0.08], [-0.29, -0.03, 5.33]]}, {"site": "Mo1", "mean": 4.1, "tensor": [[4.06, 0.16, -0.09], [-0.08, 4.27, -0.17], [0.03, 0.19, 3.96]]}, {"site": "Mo2", "mean": 4.07, "tensor": [[4.24, -0.01, 0.16], [0.15, 4.04, 0.03], [-0.16, -0.18, 3.94]]}, {"site": "Mo3", "mean": 4.29, "tensor": [[3.74, -0.66, -0.07], [0.66, 3.74, -0.02], [-0.03, 0.04, 5.38]]}, {"site": "O1", "mean": -2.11, "tensor": [[-1.72, 0.25, -0.06], [0.22, -3.53, 0.75], [-0.1, 0.73, -1.07]]}, {"site": "O2", "mean": -1.72, "tensor": [[-0.66, 0.02, -0.04], [0.05, -0.76, 0.1], [0, -0.17, -3.75]]}, {"site": "O3", "mean": -1.74, "tensor": [[-1.69, -1.37, -0.52], [-1.12, -2.42, -0.85], [-0.49, -0.88, -1.1]]}, {"site": "O4", "mean": -1.94, "tensor": [[-2.34, 0.67, 1.58], [0.4, -0.9, -0.4], [1.71, -0.69, -2.57]]}, {"site": "O5", "mean": -2.12, "tensor": [[-3.54, -0.17, -0.78], [-0.14, -1.72, -0.03], [-0.74, -0.06, -1.09]]}, {"site": "O6", "mean": -1.74, "tensor": [[-2.52, -1.14, -0.81], [-1.37, -1.68, -0.45], [-0.79, -0.43, -1.01]]}, {"site": "O7", "mean": -1.91, "tensor": [[-2.24, -0.57, 1.53], [-0.29, -0.9, 0.4], [1.7, 0.64, -2.6]]}, {"site": "O8", "mean": -1.74, "tensor": [[-1.42, 1.12, -0.28], [0.96, -2.9, 0.66], [-0.22, 0.7, -0.89]]}, {"site": "O9", "mean": -1.77, "tensor": [[-2.85, 0.95, -0.77], [1.12, -1.46, 0.31], [-0.86, 0.27, -0.99]]}, {"site": "O10", "mean": -1.91, "tensor": [[-0.89, -0.33, -0.32], [-0.58, -2.3, -1.54], [-0.61, -1.7, -2.55]]}, {"site": "O11", "mean": -1.94, "tensor": [[-0.92, 0.36, -0.47], [0.67, -2.27, 1.57], [-0.72, 1.69, -2.62]]}, {"site": "O12", "mean": -1.71, "tensor": [[-0.75, -0.05, -0.11], [-0.02, -0.7, 0.29], [0.17, 0.29, -3.69]]}]}, "measured": ["Measured: refractive index 1.8146 (orthorhombic, single crystal, at 1064.2 nm, middle principal value).", "Measured: refractive index 1.9102 (orthorhombic, single crystal, at 532.1 nm, greatest principal value).", "Measured: refractive index 1.8142 (orthorhombic, single crystal, at 1064.2 nm, least principal value)."], "ground_state": {"method": "r²SCAN", "program": "dft", "energy_above_hull_meV_per_atom": 9, "magnetic_order": "antiferromagnetic", "kind_of_order_is_decided_in_this_method": false}, "notes_on_the_results": {"notes": ["The remaining notes are on the crystal's structure and ground state.", "The crystal lies 9 meV per atom above another structure of this formula, a measured one (COD 4002087) in space group C2/c.", "The magnetic order is undecided, since the lowest states are too close to rank with confidence."]}, "run_times": {"this_property": ["HSE06 single point (68 atoms, 2 k-points, spin-polarised): 94 s on 16 vCPUs (AMD EPYC).", "HSE06 DFPT permittivity and Born charges with their ground state (68 atoms, 2 k-points, further k-points of its own for the field's response, spin-polarised): 37 min on 32 vCPUs (Intel Xeon).", "Together these used 20 vCPU-hours."]}}